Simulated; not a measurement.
{"material": "amorphous Zr₀.₇Ti₀.₃O₁.₂₂N₀.₅₂ on monolayer WSe₂", "family": "amorphous insulators on monolayer channels", "design": {"channel": "WSe2", "host": "Zr", "guest": "Ti", "share": 0.3, "nitrogen": 0.3}, "what": "one periodic stack of amorphous Zr₀.₇Ti₀.₃O₁.₂₂N₀.₅₂ and monolayer WSe₂, with two interfaces", "formula": "Ti13W12Zr31H8N24O56Se24", "method": "A stack is periodic, with one perfect trigonal prismatic sheet of 12 formula units between the two faces of a film of the insulator. The film was melted and quenched alone by the learned potential PET-MAD, with every mass set to 25 u, and four hydrogens on each face, which extra anions balance (two H₂O in an oxide). Restraints kept it within 21 Å, the anions apart, and each hydrogen on an anion near its face. That potential, with D3's dispersion, laid the sheet on the film and set the stack's height. Then r²SCAN+rVV10 relaxed its atoms for up to about eight steps at Γ, and r²SCAN at one other k-point lined up the sheet and the film's middle by the potentials at their atoms. The insulator's edges are medians over 6 cells of the glass alone, which PET-MAD quenched and r²SCAN relaxed. They are from PBE0 with 1/ε∞ of exact exchange, in one snapshot of PET-MAD's zero-point and 300 K vibrations. The sheet is cut from the 2H crystal, as r²SCAN+rVV10 relaxes that. Its edges are the free sheet's in HSE06, each moved as spin–orbit coupling moves r²SCAN's. The code is our DFT code, but for the crystal, the spin–orbit shifts and the glass's ε∞, which are VASP's.", "check_against_measurements": {"summary": "This method failed its check, against 20 barriers for holes by photoemission on MoS₂ and WS₂ of one or more layers. A change of insulator was 1.31 eV off (root mean square), where 0.5 was allowed and predicting no change gives 1.28. The values were 1.0 eV off, and the worst, one each of TiO₂ and ZnO, 2.5 eV. Three changes of channel on silica were 0.95 eV off, against 0.57. Six conduction edges by internal photoemission were from 0.4 eV too low to 1.4 eV too high. These figures are from before hydrogen was tethered to the anions in the melt. The channel's gap, which the barrier for electrons subtracts, is unchecked, as are the density, the permittivity and the bonds.", "properties": {}}, "caveats": ["The barriers rest on the dipoles of the film's faces, which the potential and the assumed amount of hydrogen set, and the standard errors leave that out. The potential feels no long-range field, and nothing keeps a film unpolarised. So a stack's barriers are for the film's middle, between faces whose own can differ by 2 eV. An insulator that is grown on a sheet may meet it quite differently, and its screening of the sheet's gap isn't included.", "A stack has a gap if r²SCAN gives it over 0.3 eV at its one k-point. The others are averaged in, and the mean is unsound if they are the majority.", "By our own rule, a cell is partly crystallised if its cations' strongest Bragg peak is over half a perfect crystal's. Glassy ones have 0.15 to 0.4 of it, and some lie between.", "The hybrid's gaps of these glasses can miss those of real films by about 2 eV either way. Silica's is 9.9 eV against a measured 8.9 (Afanas'ev and Stesmans, 2000).", "The quick quench leaves defects in some films, such as molecules of water, or silicon with under four anions."], "this_stack": {"electron_barrier_ev": 0.86, "hole_barrier_ev": 1.083, "r2scan_gap_at_one_k_point_ev": 2.046}, "mean_of_all_stacks": {"electron_barrier_ev": 0.474, "hole_barrier_ev": 1.478, "percent_with_a_gap": 100.0}, "partly_crystallised": false, "strongest_bragg_peak_of_the_cations": 0.174, "closest_pair_across_without_hydrogen": {"atoms": "Se–O", "angstrom": 2.97}, "hydrogens_on_no_anion": 0, "oxygens_with_two_or_more_hydrogens": 2, "quench_ps": 14.1, "structure_from_learned_potential": {"lattice_angstrom": [[11.424, 0.0, 0.0], [-5.712, 9.894, 0.0], [0.0, 0.0, 22.886]], "sites_fractional": [["W", 0.1466, 0.6834, 0.0753], ["Se", 0.8126, 0.3477, 0.0039], ["Se", 0.8154, 0.3488, 0.1498], ["W", 0.3126, 0.0143, 0.0773], ["Se", 0.9785, 0.6825, 0.0041], ["Se", 0.9818, 0.6812, 0.1498], ["W", 0.1462, 0.1801, 0.0769], ["Se", 0.8133, 0.847, 0.005], ["Se", 0.8138, 0.8503, 0.1522], ["W", 0.3145, 0.5152, 0.0762], ["Se", 0.9794, 0.1793, 0.0039], ["Se", 0.9787, 0.1797, 0.1484], ["W", 0.4803, 0.8468, 0.0773], ["Se", 0.1472, 0.5146, 0.0031], ["Se", 0.1475, 0.5187, 0.1463], ["W", 0.4796, 0.3495, 0.0778], ["Se", 0.1451, 0.0129, 0.005], ["Se", 0.148, 0.0153, 0.1503], ["W", 0.647, 0.683, 0.0787], ["Se", 0.3133, 0.3471, 0.0043], ["Se", 0.3122, 0.3481, 0.1495], ["W", 0.8131, 0.0133, 0.0772], ["Se", 0.4824, 0.6819, 0.0045], ["Se", 0.4777, 0.6801, 0.1506], ["W", 0.6486, 0.1824, 0.0774], ["Se", 0.3158, 0.8501, 0.0039], ["Se", 0.3126, 0.8471, 0.1492], ["W", 0.8145, 0.5152, 0.0772], ["Se", 0.4804, 0.1839, 0.0059], ["Se", 0.4802, 0.1812, 0.1494], ["W", 0.9797, 0.8481, 0.0783], ["Se", 0.6467, 0.5165, 0.0057], ["Se", 0.6476, 0.5154, 0.1499], ["W", 0.9793, 0.3475, 0.0759], ["Se", 0.6476, 0.0143, 0.0053], ["Se", 0.6462, 0.0137, 0.15], ["Ti", 0.0604, 0.6426, 0.6278], ["O", 0.0981, 0.3062, 0.8491], ["O", 0.2837, 0.7849, 0.7975], ["Zr", 0.616, 0.5409, 0.7089], ["O", 0.9039, 0.4952, 0.6179], ["Zr", 0.7058, 0.2179, 0.7108], ["O", 0.5129, 0.3534, 0.5308], ["O", 0.1756, 0.6787, 0.6947], ["N", 0.7949, 0.0757, 0.858], ["O", 0.559, 0.6413, 0.5415], ["Zr", 0.6502, 0.8803, 0.6803], ["O", 0.6851, 0.2894, 0.3943], ["O", 0.6398, 0.463, 0.8606], ["Ti", 0.619, 0.6666, 0.3583], ["Zr", 0.584, 0.5333, 0.4741], ["Zr", 0.7368, 0.1142, 0.5696], ["O", 0.6907, 0.4007, 0.7345], ["N", 0.6032, 0.504, 0.3846], ["N", 0.2701, 0.9568, 0.6599], ["O", 0.1577, 0.2264, 0.7432], ["O", 0.6346, 0.907, 0.3398], ["O", 0.9776, 0.7233, 0.3767], ["O", 0.5188, 0.0735, 0.8941], ["N", 0.7535, 0.6551, 0.7778], ["O", 0.1296, 0.1536, 0.4473], ["N", 0.6694, 0.2465, 0.6225], ["O", 0.4041, 0.4948, 0.8715], ["N", 0.9741, 0.0652, 0.3315], ["Zr", 0.8667, 0.3719, 0.4353], ["O", 0.3772, 0.7929, 0.5183], ["O", 0.9405, 0.8619, 0.549], ["O", 0.4848, 0.1072, 0.3216], ["Zr", 0.3114, 0.2131, 0.4914], ["Zr", 0.9093, 0.7945, 0.7248], ["Ti", 0.6207, 0.0268, 0.8344], ["N", 0.1733, 0.5547, 0.5913], ["Zr", 0.2738, 0.3888, 0.8047], ["O", 0.9375, 0.1669, 0.5392], ["Zr", 0.429, 0.1532, 0.836], ["O", 0.4764, 0.8393, 0.8717], ["N", 0.4659, 0.9488, 0.4083], ["Ti", 0.8019, 0.9206, 0.8297], ["O", 0.6224, 0.1777, 0.799], ["O", 0.7125, 0.9958, 0.4808], ["O", 0.0927, 0.9277, 0.767], ["N", 0.7232, 0.7417, 0.6736], ["N", 0.8675, 0.2004, 0.4077], ["O", 0.3567, 0.2593, 0.7981], ["Ti", 0.2374, 0.4496, 0.4268], ["Zr", 0.5632, 0.8157, 0.5115], ["O", 0.1019, 0.7455, 0.5575], ["Zr", 0.1175, 0.9368, 0.6014], ["N", 0.3873, 0.1433, 0.4279], ["O", 0.3656, 0.046, 0.7656], ["O", 0.639, 0.5021, 0.6206], ["Zr", 0.6549, 0.0985, 0.3644], ["N", 0.1233, 0.3601, 0.2593], ["N", 0.4047, 0.2469, 0.658], ["N", 0.945, 0.4483, 0.8425], ["O", 0.1096, 0.4178, 0.4839], ["Ti", 0.5744, 0.5778, 0.8408], ["N", 0.26, 0.7951, 0.333], ["Zr", 0.9103, 0.0703, 0.4557], ["O", 0.2548, 0.0177, 0.8747], ["O", 0.7836, 0.7866, 0.3154], ["Zr", 0.7982, 0.5075, 0.8049], ["Zr", 0.2898, 0.5775, 0.6721], ["Zr", 0.793, 0.9748, 0.2848], ["O", 0.4689, 0.6366, 0.322], ["O", 0.2643, 0.312, 0.5657], ["O", 0.6545, 0.7632, 0.8594], ["O", 0.9803, 0.7568, 0.6486], ["Zr", 0.1806, 0.6378, 0.5064], ["O", 0.4169, 0.4988, 0.657], ["Zr", 0.9774, 0.2825, 0.3232], ["Zr", 0.3755, 0.9715, 0.4858], ["O", 0.9462, 0.9228, 0.8635], ["N", 0.8916, 0.2529, 0.7534], ["O", 0.7839, 0.0966, 0.6588], ["N", 0.002, 0.5799, 0.4582], ["O", 0.6091, 0.3522, 0.2737], ["N", 0.9025, 0.8806, 0.4327], ["N", 0.6817, 0.8878, 0.5861], ["Zr", 0.4499, 0.105, 0.6166], ["N", 0.263, 0.6245, 0.4184], ["N", 0.2904, 0.0586, 0.5465], ["O", 0.4802, 0.5268, 0.7682], ["O", 0.9914, 0.4658, 0.3562], ["O", 0.0359, 0.7174, 0.8492], ["Zr", 0.507, 0.292, 0.3629], ["Ti", 0.434, 0.3817, 0.6079], ["O", 0.0715, 0.0382, 0.6615], ["Zr", 0.2502, 0.1142, 0.7201], ["Ti", 0.9533, 0.8725, 0.3595], ["O", 0.8593, 0.9544, 0.7484], ["O", 0.7909, 0.3027, 0.5173], ["O", 0.5798, 0.7113, 0.4332], ["Zr", 0.4111, 0.7645, 0.3635], ["O", 0.6165, 0.9333, 0.77], ["O", 0.3673, 0.4179, 0.4573], ["O", 0.9557, 0.6217, 0.7453], ["Ti", 0.095, 0.6499, 0.3818], ["Zr", 0.9608, 0.7447, 0.4773], ["O", 0.5331, 0.0402, 0.6861], ["N", 0.7738, 0.5976, 0.5118], ["O", 0.5355, 0.0415, 0.5477], ["Zr", 0.7345, 0.4141, 0.571], ["Zr", 0.7479, 0.7329, 0.5844], ["O", 0.0659, 0.3152, 0.651], ["Ti", 0.9286, 0.268, 0.8319], ["Zr", 0.1091, 0.6182, 0.7857], ["Ti", 0.1653, 0.156, 0.3615], ["N", 0.4432, 0.7655, 0.6786], ["Zr", 0.9762, 0.1593, 0.7051], ["Ti", 0.0888, 0.8933, 0.8465], ["O", 0.2177, 0.512, 0.7583], ["O", 0.3289, 0.2541, 0.3273], ["O", 0.1578, 0.3316, 0.3686], ["Ti", 0.3268, 0.9731, 0.3606], ["Zr", 0.1079, 0.3438, 0.5685], ["O", 0.1937, 0.8338, 0.4511], ["O", 0.1561, 0.9863, 0.354], ["N", 0.7863, 0.1469, 0.29], ["Zr", 0.356, 0.876, 0.7177], ["H", 0.5747, 0.2747, 0.2476], ["H", 0.2244, 0.4086, 0.2659], ["H", 0.6279, 0.4294, 0.249], ["H", 0.1053, 0.3657, 0.2167], ["H", 0.4572, 0.9985, 0.9183], ["H", 0.9748, 0.4867, 0.8838], ["H", 0.521, 0.7843, 0.8679], ["H", 0.3958, 0.8027, 0.845]]}, "structure_after_r2scan": {"lattice_angstrom": [[11.424, 0.0, 0.0], [-5.712, 9.894, 0.0], [0.0, 0.0, 22.886]], "sites_fractional": [["W", 0.1267, 0.7312, 0.0726], ["Se", 0.7934, 0.3969, 0.9997], ["Se", 0.7944, 0.3966, 0.1458], ["W", 0.2931, 0.0628, 0.0729], ["Se", 0.9597, 0.7317, 0.0001], ["Se", 0.9609, 0.7293, 0.1468], ["W", 0.1273, 0.2304, 0.0736], ["Se", 0.7935, 0.8965, 0.0022], ["Se", 0.7942, 0.8984, 0.1492], ["W", 0.2942, 0.5626, 0.0734], ["Se", 0.9597, 0.2288, 0.0002], ["Se", 0.9605, 0.2306, 0.1461], ["W", 0.4605, 0.8961, 0.0736], ["Se", 0.1279, 0.5639, 0.9999], ["Se", 0.127, 0.5654, 0.1449], ["W", 0.4597, 0.3969, 0.0728], ["Se", 0.1255, 0.0627, 0.0006], ["Se", 0.1287, 0.0646, 0.147], ["W", 0.6267, 0.73, 0.0751], ["Se", 0.2925, 0.396, 0.9998], ["Se", 0.2946, 0.3964, 0.1465], ["W", 0.7938, 0.0638, 0.0746], ["Se", 0.4618, 0.7292, 0.0009], ["Se", 0.4587, 0.7294, 0.1474], ["W", 0.6273, 0.2298, 0.0729], ["Se", 0.2943, 0.8968, 0.9999], ["Se", 0.2932, 0.8966, 0.1462], ["W", 0.7942, 0.564, 0.0733], ["Se", 0.4601, 0.2302, 0.9998], ["Se", 0.4597, 0.2294, 0.1452], ["W", 0.9608, 0.897, 0.0747], ["Se", 0.6273, 0.5653, 0.0007], ["Se", 0.6266, 0.5613, 0.1467], ["W", 0.9602, 0.3964, 0.0727], ["Se", 0.6294, 0.0626, 0.0013], ["Se", 0.6257, 0.0636, 0.1469], ["Ti", 0.0697, 0.6264, 0.6318], ["O", 0.1037, 0.2926, 0.8516], ["O", 0.3197, 0.7825, 0.7984], ["Zr", 0.5998, 0.5044, 0.7112], ["O", 0.9064, 0.4839, 0.6245], ["Zr", 0.7015, 0.1746, 0.7125], ["O", 0.5116, 0.3333, 0.5303], ["O", 0.1824, 0.6694, 0.7014], ["N", 0.8018, 0.062, 0.8601], ["O", 0.5604, 0.6184, 0.5436], ["Zr", 0.6516, 0.8583, 0.6824], ["O", 0.6782, 0.2691, 0.3947], ["O", 0.6191, 0.4019, 0.8533], ["Ti", 0.6205, 0.6512, 0.3606], ["Zr", 0.5866, 0.5135, 0.4754], ["Zr", 0.7344, 0.0931, 0.5729], ["O", 0.6833, 0.3649, 0.7267], ["N", 0.6062, 0.4885, 0.3847], ["N", 0.2785, 0.9462, 0.6607], ["O", 0.153, 0.1881, 0.7562], ["O", 0.6372, 0.8923, 0.341], ["O", 0.9778, 0.705, 0.3806], ["O", 0.5115, 0.0714, 0.8867], ["N", 0.739, 0.6023, 0.7811], ["O", 0.1292, 0.1401, 0.4488], ["N", 0.6755, 0.2237, 0.6233], ["O", 0.413, 0.4509, 0.8725], ["N", 0.9792, 0.0514, 0.3315], ["Zr", 0.8583, 0.3514, 0.4365], ["O", 0.3803, 0.7739, 0.5186], ["O", 0.9391, 0.8366, 0.5537], ["O", 0.4836, 0.0933, 0.3188], ["Zr", 0.3096, 0.1929, 0.4922], ["Zr", 0.9044, 0.7599, 0.7326], ["Ti", 0.6349, 0.0337, 0.8366], ["N", 0.172, 0.5386, 0.5973], ["Zr", 0.2806, 0.3717, 0.8056], ["O", 0.9388, 0.1526, 0.543], ["Zr", 0.4745, 0.1966, 0.8285], ["O", 0.5022, 0.8473, 0.8658], ["N", 0.4642, 0.933, 0.4053], ["Ti", 0.8203, 0.9087, 0.8382], ["O", 0.6745, 0.2106, 0.81], ["O", 0.7173, 0.9728, 0.4863], ["O", 0.1055, 0.9104, 0.7648], ["N", 0.7248, 0.7146, 0.6793], ["N", 0.8616, 0.181, 0.4085], ["O", 0.3971, 0.2816, 0.773], ["Ti", 0.2384, 0.4296, 0.4283], ["Zr", 0.565, 0.7934, 0.5142], ["O", 0.1032, 0.7259, 0.5615], ["Zr", 0.1188, 0.9196, 0.6052], ["N", 0.3811, 0.1253, 0.4254], ["O", 0.4219, 0.0678, 0.7578], ["O", 0.6392, 0.4851, 0.6214], ["Zr", 0.6538, 0.0838, 0.3606], ["N", 0.1217, 0.3774, 0.2598], ["N", 0.4085, 0.2305, 0.652], ["N", 0.9579, 0.4427, 0.8456], ["O", 0.125, 0.4067, 0.4903], ["Ti", 0.5843, 0.5593, 0.8392], ["N", 0.2562, 0.7752, 0.3332], ["Zr", 0.9108, 0.0564, 0.4578], ["O", 0.281, 0.0708, 0.8591], ["O", 0.7868, 0.7706, 0.3179], ["Zr", 0.7871, 0.4494, 0.8], ["Zr", 0.2876, 0.5553, 0.6803], ["Zr", 0.796, 0.9572, 0.2872], ["O", 0.4706, 0.6206, 0.3233], ["O", 0.2637, 0.2965, 0.5639], ["O", 0.6681, 0.7457, 0.8592], ["O", 0.9889, 0.7452, 0.6569], ["Zr", 0.1815, 0.6205, 0.509], ["O", 0.4121, 0.4738, 0.6614], ["Zr", 0.9801, 0.2665, 0.3236], ["Zr", 0.3755, 0.9515, 0.4836], ["O", 0.9666, 0.9094, 0.8673], ["N", 0.9008, 0.2394, 0.7538], ["O", 0.7994, 0.08, 0.6607], ["N", 0.0016, 0.5569, 0.4615], ["O", 0.616, 0.3507, 0.275], ["N", 0.9082, 0.8678, 0.4356], ["N", 0.6785, 0.8614, 0.5912], ["Zr", 0.452, 0.0862, 0.612], ["N", 0.2632, 0.6045, 0.4185], ["N", 0.2881, 0.0345, 0.5447], ["O", 0.4852, 0.5391, 0.7721], ["O", 0.9878, 0.4469, 0.3589], ["O", 0.1082, 0.7495, 0.8579], ["Zr", 0.5036, 0.276, 0.3623], ["Ti", 0.4348, 0.3672, 0.6058], ["O", 0.0865, 0.0391, 0.6598], ["Zr", 0.2678, 0.1045, 0.7198], ["Ti", 0.9551, 0.8524, 0.3624], ["O", 0.8556, 0.9252, 0.7569], ["O", 0.795, 0.2874, 0.5197], ["O", 0.583, 0.6934, 0.4357], ["Zr", 0.4079, 0.7458, 0.363], ["O", 0.6215, 0.9762, 0.7602], ["O", 0.3713, 0.3982, 0.4551], ["O", 0.9598, 0.6095, 0.7584], ["Ti", 0.093, 0.6275, 0.3855], ["Zr", 0.9619, 0.7257, 0.4804], ["O", 0.54, 0.998, 0.6647], ["N", 0.7762, 0.5758, 0.5135], ["O", 0.5386, 0.028, 0.5417], ["Zr", 0.7422, 0.3976, 0.5759], ["Zr", 0.7477, 0.7071, 0.5894], ["O", 0.099, 0.3079, 0.6598], ["Ti", 0.9377, 0.2588, 0.8326], ["Zr", 0.1252, 0.6225, 0.7956], ["Ti", 0.169, 0.1389, 0.3635], ["N", 0.4481, 0.7393, 0.6885], ["Zr", 0.9897, 0.1423, 0.7074], ["Ti", 0.1251, 0.9121, 0.8445], ["O", 0.2211, 0.4989, 0.7663], ["O", 0.3266, 0.2371, 0.3251], ["O", 0.1576, 0.3132, 0.3686], ["Ti", 0.3269, 0.9571, 0.3573], ["Zr", 0.1074, 0.3253, 0.5739], ["O", 0.191, 0.804, 0.4545], ["O", 0.1559, 0.9674, 0.3546], ["N", 0.7898, 0.1312, 0.2888], ["Zr", 0.3761, 0.8701, 0.7172], ["H", 0.5728, 0.2866, 0.2433], ["H", 0.2219, 0.4286, 0.2697], ["H", 0.6424, 0.4395, 0.2599], ["H", 0.1071, 0.422, 0.2247], ["H", 0.4349, 0.9928, 0.9033], ["H", 0.974, 0.4706, 0.8888], ["H", 0.5414, 0.7882, 0.8644], ["H", 0.4125, 0.8059, 0.8337]]}, "definitions": "The barrier for holes is the channel's valence edge less the insulator's, and that for electrons is the insulator's conduction edge less the channel's. By our own rule, the glass's valence edge passes over one filled level for every 20 anions, which in oxides usually puts it 0.2 to 0.7 eV under the highest, and with nitrogen can put it further. Its conduction edge passes over up to as many empty levels that are spread over fewer than ten atoms.", "run_times": ["r²SCAN and HSE06 on the channel in our DFT code, 2 runs (3 to 12 atoms): 24 to 45 s each on 16 vCPUs (AMD EPYC, Intel Xeon).", "melt, quench and vibrations of the glass with PET-MAD, 6 runs (104 atoms): 1,508 to 2,267 s each on 4 vCPUs (AMD EPYC).", "r²SCAN relaxation of the glass in our DFT code, 6 runs (104 atoms): 190 to 417 s each on 16 vCPUs (AMD EPYC).", "levels of the glass in our DFT code, once with HSE06 and twice with dielectric-dependent PBE0, 6 runs (104 atoms): 248 to 750 s each on 16 vCPUs (AMD EPYC).", "melt and quench of the film with PET-MAD, 16 runs (132 atoms): 937 to 2,242 s each on 4 vCPUs (AMD EPYC, Intel Xeon).", "relaxation of the sheet on the film with PET-MAD and D3, 16 runs (168 atoms): 488 to 747 s each on 4 vCPUs (AMD EPYC).", "r²SCAN+rVV10 relaxation of the stack in our DFT code, 16 runs (168 atoms): 100 to 163 s each on 16 vCPUs (AMD EPYC)."]}